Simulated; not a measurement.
{"material": "amorphous SiO₂/largely crystalline HfO₂ with an oxide layer of 50% Nb and 50% Zr", "family": "dipole layers between amorphous silica and largely crystalline hafnia", "design": {"dopant": "Nb", "codopant": "Zr", "share": 50}, "added_cations_1e14_per_cm2": {"Nb": 3.63, "Zr": 3.63}, "method": "Learned potentials made this structure. NEP89 quenched the two films, and PET-MAD relaxed them, and then, with every mass set to 25 u, melted the middle of the stack at 5000 K, held it at 3200 K for 4.5 ps, cooled it to 1400 K in 9 ps and then to 100 K, and relaxed it. r²SCAN at 500 eV (PAW, Γ point, dipole correction) then relaxed it for up to 12 steps, towards 0.12 eV/Å. Atoms tagged 0 stayed where the potentials put them, and those tagged 2 moved as one body. The undoped stacks' and crystalline oxides' values were calculated beforehand in the DFT code, with the same PAW files. A threshold shift is the vacuum step of a blank, which is the same stack with a layer of HfO₂, less this stack's.", "check_against_measurements": "This method missed its check: for six elements, differences between mean shifts were 0.32 V off, where 0.25 was allowed and predicting no change gives 0.44. That supports a large change's direction, and not its size. The other quantities are unchecked. No measured shift was compared for Nb. No measured shift was compared for Zr.", "limits": "There is no silicon channel, gate metal or fixed charge, and the layer was put at the interface by hand. The potentials have no explicit long-range electrostatics. PET-MAD's energies favour large dipoles more than r²SCAN's do, so it probably exaggerates differences between layers. The slab's free faces can set its gap. The melt's height is fixed by an assumed volume for each oxide, which the added thickness mostly repeats.", "note": "This is one small glass. Its step scatters from glass to glass by 0.6 to 1.2 V, depending on the layer, so only the mean of many is a prediction. A state's shares are as the DFT code divides it among the atoms, and another division would give other shares.", "zero_of_the_shifts": "The blank only adds HfO₂ to HfO₂, which should shift nothing, yet its vacuum step lies 0.26 ± 0.05 V from that of the stack with no layer, for an unknown cause. So the zero of these shifts is unsure by about that much, and those from the blank were mostly more negative than the measured ones. This layer's mean shift is negative from the blank and positive from the stack with no layer, so the calculation doesn't show which way it moves a threshold.", "threshold_shift_of_all_cells_V": {"mean": -0.132, "standard_error": 0.067, "cells": 126, "mean_from_the_stack_with_no_layer": 0.133}, "r2SCAN": {"vacuum_step_hafnia_less_silica_eV": -1.53, "slab_gap_eV": 3.826, "highest_filled_state_shares": {"O": 0.95, "Si": 0.0, "Hf": 0.03, "Nb": 0.01, "Zr": 0.01}, "lowest_empty_state_shares": {"O": 0.34, "Si": 0.0, "Hf": 0.07, "Nb": 0.58, "Zr": 0.0}, "threshold_shift_V": 0.24, "largest_force_left_eV_per_angstrom": 0.087, "dopants": {"Nb": {"effective_coordination_number": 4.39, "oxygen_bond_angstrom": 1.89, "share_of_its_oxygens_on_Si": 0.0, "share_of_its_oxygens_on_Hf": 0.76}, "Zr": {"effective_coordination_number": 4.99, "oxygen_bond_angstrom": 2.072, "share_of_its_oxygens_on_Si": 0.12, "share_of_its_oxygens_on_Hf": 0.5}}, "Si_O_Si_bridges": 47, "oxygens_on_one_Si": 2, "O_O_bonds": 0}, "structure_from_the_learned_potentials": {"cell_angstrom": [10.5, 10.5, 30.0], "elements": "O Si O Si O O O Si Si Si Si O O O O O O O Si O O O O O O O O Si Si O O O Si Si Si Si O O O O O Si O Si Si O O Si O O O Si Si Si O O Si O O O O O O O O O O Si Si O O Si O O O Hf Hf O O O O Hf Hf O O Hf O O O Hf Hf O Hf O O O O O O Hf Hf Hf O Hf Hf O O O O O O O O O Hf Hf Hf O O O O Hf Hf O O O Hf O O Hf O Hf Hf O Hf O O O O Hf O O O O O Nb O O O O Nb Zr O Nb O Zr O O O O Nb O O O Zr O Zr O O O", "tags": "00011100100010000111001100100010110000110000111000011111110011111011111012211122112222122111112111222211121111111112222122222211112121212212222211111111111111111111111111", "positions_angstrom": [[5.39, 8.342, 6.01], [2.246, 3.444, 6.093], [2.34, 6.485, 8.078], [2.299, 8.953, 11.723], [9.157, 5.234, 10.866], [8.708, 9.885, 12.812], [1.194, 2.421, 5.376], [0.856, 8.887, 6.592], [7.824, 4.591, 10.244], [4.861, 2.137, 6.708], [2.404, 6.354, 6.448], [0.125, 1.775, 7.701], [9.727, 9.266, 10.431], [1.341, 10.381, 6.154], [5.27, 7.155, 8.325], [6.27, 3.005, 6.72], [5.158, 4.375, 8.568], [3.287, 3.91, 10.248], [1.594, 1.28, 11.295], [5.21, 6.653, 12.645], [3.773, 2.955, 5.801], [7.704, 4.504, 8.604], [2.034, 0.662, 17.322], [5.879, 3.839, 12.703], [3.962, 6.274, 6.08], [1.108, 8.76, 8.189], [2.341, 8.034, 10.384], [6.443, 4.4, 7.573], [5.823, 9.786, 6.623], [7.312, 9.922, 6.034], [7.399, 10.368, 10.601], [1.628, 7.661, 5.853], [6.279, 5.438, 12.567], [6.38, 2.626, 11.728], [0.986, 2.712, 8.681], [5.941, 8.342, 9.181], [6.418, 5.698, 6.581], [5.719, 9.681, 8.252], [2.576, 0.013, 11.386], [0.817, 8.885, 12.434], [4.353, 1.982, 8.259], [0.433, 1.247, 6.197], [5.031, 0.62, 6.15], [8.786, 10.09, 6.587], [10.074, 9.817, 11.925], [5.184, 8.396, 10.587], [3.528, 8.524, 12.662], [1.553, 7.498, 9.091], [9.752, 8.802, 6.324], [9.444, 0.815, 5.735], [1.853, 4.984, 5.758], [2.532, 4.039, 11.692], [0.141, 5.202, 10.295], [5.043, 8.188, 12.19], [0.123, 0.841, 11.812], [2.074, 2.55, 12.14], [7.225, 10.312, 12.229], [5.257, 2.359, 10.598], [0.121, 3.906, 9.328], [8.699, 10.322, 8.202], [7.559, 8.163, 9.297], [6.722, 5.537, 10.987], [7.193, 5.685, 13.873], [0.295, 6.618, 9.561], [1.608, 1.714, 9.753], [2.088, 3.343, 7.692], [1.265, 5.018, 11.433], [8.381, 9.545, 9.58], [4.472, 3.15, 9.411], [7.689, 3.1, 10.887], [6.715, 1.307, 12.612], [5.295, 6.881, 6.723], [0.538, 5.392, 18.69], [7.751, 0.539, 24.62], [7.422, 9.289, 22.807], [4.572, 5.864, 20.522], [8.747, 2.58, 16.85], [0.809, 0.653, 20.949], [10.191, 0.544, 24.569], [4.894, 9.295, 22.61], [4.448, 8.258, 15.715], [2.092, 4.038, 19.342], [1.06, 4.039, 23.096], [2.5, 4.038, 24.622], [4.941, 7.544, 24.569], [8.896, 5.789, 24.196], [2.524, 3.501, 17.335], [7.75, 4.039, 24.624], [2.173, 2.289, 22.808], [9.742, 2.202, 20.493], [7.314, 7.401, 19.208], [3.114, 9.875, 19.853], [7.256, 4.149, 19.257], [8.797, 0.455, 20.558], [2.501, 0.538, 24.622], [4.647, 2.768, 15.422], [7.6, 9.567, 16.186], [8.761, 7.513, 20.713], [7.423, 2.29, 22.808], [3.645, 5.788, 24.197], [3.646, 9.288, 24.195], [6.31, 4.04, 23.097], [0.824, 7.459, 20.81], [9.918, 5.727, 20.438], [9.796, 9.267, 20.483], [2.173, 9.289, 22.807], [3.561, 4.114, 20.763], [6.11, 7.514, 20.942], [4.742, 5.404, 15.842], [0.802, 4.085, 20.94], [3.076, 2.019, 19.601], [6.098, 3.981, 20.97], [2.018, 5.661, 15.669], [3.103, 5.855, 18.984], [4.803, 2.4, 20.536], [1.059, 0.539, 23.096], [8.896, 2.29, 24.197], [10.191, 4.044, 24.566], [10.145, 2.296, 22.612], [8.746, 4.013, 20.726], [7.751, 7.539, 24.621], [1.06, 7.539, 23.094], [8.896, 9.289, 24.196], [2.5, 7.538, 24.62], [10.144, 9.298, 22.61], [10.144, 5.798, 22.61], [4.958, 9.206, 20.44], [0.746, 9.444, 19.013], [8.503, 5.738, 18.889], [2.25, 7.914, 19.366], [2.173, 5.788, 22.807], [5.688, 9.108, 16.997], [6.31, 7.539, 23.096], [5.628, 0.585, 20.932], [6.31, 0.538, 23.095], [5.964, 5.762, 19.082], [7.423, 5.788, 22.81], [10.192, 7.544, 24.566], [3.596, 7.592, 20.872], [3.646, 2.288, 24.198], [4.895, 2.295, 22.613], [4.94, 4.043, 24.568], [4.941, 0.541, 24.568], [4.894, 5.798, 22.612], [3.285, 4.614, 12.989], [1.811, 0.619, 19.214], [5.617, 2.814, 18.685], [6.161, 9.219, 12.789], [7.224, 1.66, 15.958], [10.193, 8.173, 16.046], [9.293, 9.506, 16.838], [0.316, 6.105, 16.722], [7.159, 3.997, 16.99], [5.654, 2.175, 16.796], [8.887, 8.768, 18.531], [7.066, 5.746, 15.865], [1.98, 2.551, 14.906], [9.009, 5.835, 15.992], [4.983, 0.508, 17.135], [6.365, 9.236, 18.984], [1.332, 2.29, 16.557], [10.386, 3.626, 16.44], [9.952, 0.908, 16.605], [1.735, 7.492, 17.445], [3.584, 6.862, 16.756], [0.629, 2.294, 18.91], [3.311, 4.229, 14.91], [6.747, 7.29, 17.113], [8.433, 2.463, 18.759], [4.206, 8.15, 18.301]]}, "structure_after_r2SCAN": {"cell_angstrom": [10.5, 10.5, 30.0], "elements": "O Si O Si O O O Si Si Si Si O O O O O O O Si O O O O O O O O Si Si O O O Si Si Si Si O O O O O Si O Si Si O O Si O O O Si Si Si O O Si O O O O O O O O O O Si Si O O Si O O O Hf Hf O O O O Hf Hf O O Hf O O O Hf Hf O Hf O O O O O O Hf Hf Hf O Hf Hf O O O O O O O O O Hf Hf Hf O O O O Hf Hf O O O Hf O O Hf O Hf Hf O Hf O O O O Hf O O O O O Nb O O O O Nb Zr O Nb O Zr O O O O Nb O O O Zr O Zr O O O", "tags": "00011100100010000111001100100010110000110000111000011111110011111011111012211122112222122111112111222211121111111112222122222211112121212212222211111111111111111111111111", "positions_angstrom": [[5.39, 8.342, 6.01], [2.246, 3.444, 6.093], [2.34, 6.485, 8.078], [2.323, 8.947, 11.728], [9.171, 5.252, 10.856], [8.718, 9.883, 12.79], [1.194, 2.421, 5.376], [0.856, 8.887, 6.592], [7.854, 4.601, 10.219], [4.861, 2.137, 6.708], [2.404, 6.354, 6.448], [0.125, 1.775, 7.701], [9.732, 9.242, 10.425], [1.341, 10.381, 6.154], [5.27, 7.155, 8.325], [6.27, 3.005, 6.72], [5.158, 4.375, 8.568], [3.184, 3.85, 10.13], [1.582, 1.274, 11.28], [5.411, 6.703, 12.736], [3.773, 2.955, 5.801], [7.704, 4.504, 8.604], [2.985, 0.358, 16.992], [6.026, 3.928, 12.809], [3.962, 6.274, 6.08], [1.108, 8.76, 8.189], [2.345, 8.044, 10.379], [6.443, 4.4, 7.573], [5.823, 9.786, 6.623], [7.312, 9.922, 6.034], [7.421, 10.402, 10.586], [1.628, 7.661, 5.853], [6.5, 5.532, 12.527], [6.425, 2.69, 11.755], [0.986, 2.712, 8.681], [5.941, 8.342, 9.181], [6.418, 5.698, 6.581], [5.719, 9.681, 8.252], [2.589, 0.019, 11.42], [0.836, 8.875, 12.438], [4.353, 1.982, 8.259], [0.433, 1.247, 6.197], [5.031, 0.62, 6.15], [8.786, 10.09, 6.587], [10.086, 9.792, 11.915], [5.218, 8.36, 10.608], [3.558, 8.474, 12.651], [1.553, 7.498, 9.091], [9.752, 8.802, 6.324], [9.444, 0.815, 5.735], [1.853, 4.984, 5.758], [2.542, 4.03, 11.626], [0.16, 5.208, 10.296], [5.1, 8.202, 12.222], [0.121, 0.817, 11.804], [1.98, 2.584, 12.099], [7.254, 10.357, 12.212], [5.25, 2.494, 10.666], [0.121, 3.906, 9.328], [8.699, 10.322, 8.202], [7.56, 8.171, 9.296], [6.712, 5.529, 10.911], [7.703, 5.755, 13.558], [0.295, 6.619, 9.551], [1.586, 1.666, 9.728], [2.088, 3.343, 7.692], [1.293, 5.052, 11.428], [8.389, 9.547, 9.578], [4.458, 3.159, 9.399], [7.729, 3.129, 10.905], [6.757, 1.356, 12.603], [5.295, 6.881, 6.723], [1.479, 5.093, 18.352], [8.696, 0.283, 24.284], [8.367, 9.033, 22.471], [5.525, 5.599, 20.178], [9.723, 2.428, 16.447], [1.757, 0.388, 20.617], [11.136, 0.288, 24.233], [5.839, 9.039, 22.274], [5.355, 8.001, 15.388], [3.058, 3.774, 18.989], [2.005, 3.783, 22.759], [3.444, 3.782, 24.286], [5.886, 7.287, 24.233], [9.841, 5.533, 23.859], [3.504, 3.197, 17.0], [8.695, 3.783, 24.288], [3.118, 2.033, 22.472], [10.709, 1.989, 20.141], [8.268, 7.174, 18.892], [4.056, 9.605, 19.524], [8.211, 3.91, 18.909], [9.75, 0.256, 20.226], [3.445, 0.282, 24.286], [5.579, 2.531, 15.14], [8.517, 9.388, 15.918], [9.719, 7.277, 20.38], [8.368, 2.034, 22.472], [4.59, 5.532, 23.86], [4.591, 9.031, 23.859], [7.255, 3.784, 22.761], [1.774, 7.192, 20.483], [10.872, 5.485, 20.094], [10.741, 9.055, 20.156], [3.117, 9.033, 22.471], [4.52, 3.848, 20.411], [7.058, 7.259, 20.614], [5.63, 5.166, 15.524], [1.756, 3.814, 20.597], [4.05, 1.738, 19.279], [7.056, 3.734, 20.631], [2.933, 5.367, 15.397], [4.059, 5.588, 18.634], [5.775, 2.137, 20.195], [2.004, 0.283, 22.76], [9.841, 2.033, 23.861], [11.136, 3.788, 24.23], [11.09, 2.04, 22.275], [9.692, 3.782, 20.388], [8.696, 7.283, 24.285], [2.005, 7.283, 22.758], [9.841, 9.033, 23.86], [3.445, 7.281, 24.284], [11.089, 9.042, 22.274], [11.089, 5.542, 22.274], [5.883, 8.949, 20.126], [1.686, 9.193, 18.681], [9.47, 5.518, 18.529], [3.18, 7.657, 19.032], [3.118, 5.532, 22.471], [6.584, 8.861, 16.67], [7.255, 7.283, 22.76], [6.577, 0.32, 20.61], [7.254, 0.282, 22.759], [6.924, 5.523, 18.741], [8.368, 5.532, 22.473], [11.136, 7.288, 24.23], [4.54, 7.32, 20.534], [4.59, 2.032, 23.861], [5.84, 2.039, 22.277], [5.885, 3.787, 24.232], [5.886, 0.284, 24.232], [5.839, 5.542, 22.276], [3.518, 4.537, 12.764], [2.762, 0.363, 18.881], [6.625, 2.521, 18.376], [6.16, 9.306, 12.776], [8.207, 1.478, 15.551], [11.012, 7.874, 15.8], [10.209, 9.298, 16.545], [1.198, 5.799, 16.374], [8.055, 3.76, 16.664], [6.647, 1.944, 16.448], [9.786, 8.626, 18.254], [7.938, 5.543, 15.545], [3.008, 2.22, 14.571], [9.892, 5.454, 15.555], [5.975, 0.268, 16.782], [7.258, 8.96, 18.652], [2.314, 1.986, 16.207], [11.423, 3.388, 16.086], [10.889, 0.704, 16.259], [2.608, 7.208, 17.132], [4.458, 6.608, 16.426], [1.615, 2.029, 18.571], [4.228, 3.978, 14.549], [7.717, 7.068, 16.783], [9.471, 2.288, 18.364], [5.1, 7.898, 17.946]]}, "run_times": ["melt and quench of 2 cells with the learned potential PET-MAD, 64 runs (170 atoms): 2,002 to 7,638 s each on 4 vCPUs (AMD EPYC, Intel Xeon).", "r²SCAN relaxation, 128 runs (170 atoms): 120 to 1,322 s each on 16 vCPUs (AMD EPYC, Intel Xeon).", "HSE06 single point, 4 runs (170 atoms): 693 to 792 s each on 16 vCPUs (AMD EPYC)."]}